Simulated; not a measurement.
{"formula": "CoPtAl2", "space_group": "P4/mmm", "property": "magnetic ground state among collinear orders", "method": {"name": "r²SCAN", "program": "dft", "known_error": "On metals of V to Ni other than oxides and halides in our tests, it told rightly whether a magnet has a net moment or is an antiferromagnet in 82 of 96, made strong magnets' net moments 14% too large on average, and gave moments to 13 of 22 that have no magnetic order. Its competing phases and elements may have used any of our builds. Put on one zero, their energies agreed within 0.13 meV per atom in nine of ten, but about one magnetic run in fifty ended in another state."}, "notes": ["The moments are spins alone, and a site's is that within a sphere whose radius is about 0.4 of its atom's shortest bond.", "The values with spin–orbit coupling rest on a further run, with no atom moved and the spins started along c. All the others leave it out.", "The polarisation is averaged over about 0.1 eV.", "Moments that are too large can reverse the polarisation's sign, as they do in iron.", "r²SCAN puts the magnetic metals Cr, Fe and Co too low in energy beside many of their compounds, so one that has been made can seem unstable, most of all where that element is among its competing phases.", "In our tests r²SCAN made most magnetic metals' net moments too large, a few by over half. A weak moment can be several times too large, and even a large one may not be real."], "caution": "Some of these results are doubtful; see the notes after them.", "values": {"magnetic_order": "ferromagnetic", "kind_of_order_is_decided_in_this_method": true, "net_moment_μB_per_formula_unit": 0.89, "magnetisation_T": 0.2, "site_moments_μB": {"Co": 1.02, "Pt": 0.05}, "spin_polarisation_at_fermi_level_percent": 22, "with_spin_orbit": {"sizes_of_spin_moments_μB": {"Co": 1.02}, "net_spin_moment_μB_per_formula_unit": 0.89}, "without_it_on_the_same_k_points": {"sizes_of_spin_moments_μB": {"Co": 1.02}, "net_spin_moment_μB_per_formula_unit": 0.89}, "list_of_orders": [{"order": "parallel spins", "energy_meV_per_magnetic_atom": 0}, {"order": "spins opposed in none of the Co–Co pairs at 2.95 Å, none at 2.98 Å and 1/4 at 5.89 Å", "energy_meV_per_magnetic_atom": 23}, {"order": "spins opposed in none of the Co–Co pairs at 2.95 Å, none at 2.98 Å and half at 5.89 Å", "energy_meV_per_magnetic_atom": 42}, {"order": "spins opposed in all of the Co–Co pairs at 2.95 Å, none at 2.98 Å and none at 5.89 Å", "energy_meV_per_magnetic_atom": 72}]}, "structure": {"cell": {"a": 2.966, "c": 5.887}, "sites": [["Co", "1a", 0, 0, 0], ["Pt", "1b", 0, 0, 0.5], ["Al", "2h", 0.5, 0.5, 0.2272]], "relaxed_in": "r²SCAN", "starting_structure": "a calculated one from the Alexandria database"}, "ground_state": {"method": "r²SCAN", "program": "dft", "energy_above_hull_meV_per_atom": 36}, "notes_on_the_results": {"notes": ["By their coarse meshes of k-points, the list's energies can be several meV off.", "The crystal's relaxation began in space group Pmmm with 4 atoms in the primitive cell, and ended within 0.03 Å of the higher symmetry of space group P4/mmm.", "This is the lowest state found from 15 collinear starts. The list's distances and energies, per Co, are from rougher runs with fewer k-points, on the structure relaxed from parallel spins. With the two compared states relaxed and with the full k-points, the best other state of short period (spins opposed in none of the pairs at 2.95 Å, none at 2.98 Å and half at 5.89 Å) lies 46 meV per Co higher. An order that turns over less often, as with two layers up and two down, or unevenly, as with one spin in four, lies closer to parallel spins, at +24 meV per Co with the full k-points, but isn't counted as the best other state. The list leaves out further states, from +76 up."]}}